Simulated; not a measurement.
{"formula": "CsTlUTe3", "space_group": "P2_1/m", "property": "magnetic ground state among collinear orders", "method": {"name": "r²SCAN+rVV10", "program": "dft", "known_error": "On compounds of Ce, Yb and the actinides in our tests, it told rightly whether a magnet has a net moment or is an antiferromagnet in 29 of 41, and gave moments to 30 of 43 that have no magnetic order. Its competing phases and elements may have used any of our builds. Put on one zero, their energies agreed within 0.13 meV per atom in nine of ten, but about one magnetic run in fifty ended in another state."}, "notes": ["The moments are spins alone, and a site's is that within a sphere whose radius is about 0.4 of its atom's shortest bond.", "A label such as Te1 counts that element's sites, in the structure's order.", "The values with spin–orbit coupling rest on a further run, with no atom moved and the spins started along c. All the others leave it out. A small change in an actinide's spin doesn't show that the coupling matters little.", "A partly filled 5f shell has several states in r²SCAN, and a calculation can end in one that is up to 0.1 eV per atom above the lowest, with another gap and another ranking of the magnetic orders. In our tests, r²SCAN's volumes for metals with moments on uranium ran from 4% too small to 7% too large.", "The moments on uranium are the spins alone, without the orbital moment, which opposes the spin and is usually as large or larger. The real moments on uranium, and their order, may be quite different, and in many such metals they vanish.", "The fillings of the 5f orbitals in these states weren't compared, so some of the difference between them may not be a coupling of the spins.", "With spin–orbit coupling a gap in r²SCAN+rVV10 is usually too narrow, so it needn't be nearer the real one than the gap without."], "caution": "Some of these results are doubtful; see the notes after them.", "structure": {"cell": {"a": 10.042, "b": 4.498, "c": 10.728, "beta": 98.13}, "sites": [["Cs", "2e", 0.1756, 0.25, 0.2588], ["Tl", "2e", 0.1024, 0.25, 0.5959], ["U", "2e", 0.6495, 0.25, 0.1426], ["Te", "2e", 0.1468, 0.25, 0.8886], ["Te", "2e", 0.5613, 0.25, 0.8523], ["Te", "2e", 0.6843, 0.25, 0.4223]], "relaxed_in": "r²SCAN+rVV10", "starting_structure": "a calculated one from the Alexandria database"}, "values": {"magnetic_order": "antiferromagnetic", "net_moment_μB_per_formula_unit": 0.0, "site_moments_μB": {"U": [2.22, -2.22], "Te1": [0.08, -0.08], "Te3": [0.06, -0.06]}, "with_spin_orbit": {"sizes_of_spin_moments_μB": {"U": 2.06}}, "without_it_on_the_same_k_points": {"sizes_of_spin_moments_μB": {"U": 2.15}}, "list_of_orders": [{"order": "spins opposed in all of the U–U pairs at 4.43 Å, none at 4.47 Å, none at 8.53 Å and all at 8.99 Å", "energy_meV_per_magnetic_atom": -19.2}, {"order": "spins opposed in all of the U–U pairs at 4.43 Å, none at 4.47 Å, all at 8.53 Å and none at 8.99 Å", "energy_meV_per_magnetic_atom": -19.0}, {"order": "the ground state's order (spins opposed in all of the U–U pairs at 4.43 Å, none at 4.47 Å, all at 8.53 Å and all at 8.99 Å)", "energy_meV_per_magnetic_atom": -19.0}, {"order": "spins opposed in all of the U–U pairs at 4.43 Å, none at 4.47 Å, none at 8.53 Å and none at 8.99 Å", "energy_meV_per_magnetic_atom": -18.7}, {"order": "parallel spins", "energy_meV_per_magnetic_atom": 0}]}, "ground_state": {"method": "r²SCAN+rVV10", "program": "dft", "energy_above_hull_meV_per_atom": 34}, "notes_on_the_results": {"notes": ["By their coarse meshes of k-points, the list's energies can be several meV off.", "Spins are parallel out to 4.50 Å, and opposed in all of the U–U pairs at 4.56 Å. The spins form alternating (001) layers, 3.0 to 7.6 Å apart.", "This is the lowest state found from ten collinear starts. The list's distances and energies, per U, are from rougher runs with fewer k-points, on the structure relaxed from parallel spins. With the two compared states relaxed and with the full k-points, this state lies 41 meV per U below parallel spins. The order that is lowest in the list has no final run to set against this one, so the pattern of the opposed spins is in doubt. The list leaves out further states, from −1.3 up.", "This order ends lower than in the list, after a relaxation that strains the crystal by up to 1.5% and shifts atoms by up to 0.06 Å.", "In r²SCAN+rVV10, a gap as narrow as this crystal's is often half the real one, or less."]}}